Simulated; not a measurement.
{"formula": "Zn3SeS2", "space_group": "Cc", "property": "point defect", "of": {"defect": "S on Se's site"}, "method": {"name": "r²SCAN supercell at one k-point, searched from several starting structures in PBEsol, corrected for its size, and set against HSE06's band edges", "program": "VASP 6.6.1, with our DFT code for the band edges and the permittivity, and pydefect 0.10.1 for the correction", "known_error": "This sort of defect wasn't checked systematically, but donors' levels deeper than 0.1 eV were 0.4 eV from measured ones on average, and anion vacancies' 0.6 eV; formation energies were 0.5 eV off for Schottky and Frenkel pairs, nearly all in halides, and a like calculation of neutral oxygen vacancies was 0.8 eV off."}, "notes": ["An electron that might trap itself beside it wasn't sought. Only the nearest neighbours are listed, so longer bonds may be left out. HSE06 often makes so wide a gap too narrow, by a few tenths of an eV or, in the widest, by over 2 eV, so levels may lie further from one edge or both than is given, and one just inside the true gap may be missed. The edges' error also passes into the formation energies of charged states, and of those with a shallow or localised carrier.", "The remaining notes are on the crystal's structure and ground state.", "The gap in r²SCAN is typically 20 to 30% too narrow, by our tests."], "caution": "Some of these results are doubtful; see the notes after them.", "values": {"host_band_gap_eV": 2.98, "stable_charges": [0], "transition_levels": [], "formation_energy_with_fermi_level_at_valence_band_top_eV": {"0": 0.04}, "formation_energy_with_fermi_level_in_mid_gap_eV": 0.04, "growth_for_these_energies": {"favours_the_defect": "most", "chemical_potentials_from_elements_at_0_K_eV": {"S": -1.96, "Se": -1.7}, "in_equilibrium_with": ["the phases into which the crystal would decompose, in its place", "solid ZnS from the Materials Project", "solid ZnSe from the Materials Project"]}}, "structure": {"cell": {"a": 6.712, "b": 11.63, "c": 6.71, "beta": 109.46}, "sites": [["Zn", "4a", 0, 0.0828, 0], ["Zn", "4a", 0.0152, 0.2437, 0.5009], ["Zn", "4a", 0.0183, 0.4102, 0.0132], ["Se", "4a", 0.386, 0.0848, 0.1288], ["S", "4a", 0.3857, 0.2524, 0.6301], ["S", "4a", 0.3865, 0.417, 0.1297]], "relaxed_in": "r²SCAN", "starting_structure": "a calculated one from the Alexandria database"}, "ground_state": {"method": "r²SCAN", "program": "our DFT code", "energy_above_hull_meV_per_atom": 6, "magnetic_order": "none"}, "notes_on_the_results": {"notes": ["Charges from +2 to −2 were calculated, in a supercell of 48 atoms whose images lie 10.3 Å apart. There, at one mean-value k-point, away from Γ, VASP relaxed 17 defect structures with PBEsol, and then, with r²SCAN, the best at each charge that the defect held. A relaxation stops, often at its first step in the second functional, once it is predicted to gain under 4 meV more in the first or 8 meV in the second, and that gain is counted. One that runs out of steps may have up to 50 meV left. The size correction (after Kumagai and Oba) uses a static permittivity of 8.9.", "Aligned by the mean electrostatic potential, HSE06's valence-band top lies 0.40 eV below r²SCAN's, and its conduction-band bottom 0.21 eV above r²SCAN's, whose gap is 2.37 eV with the supercell's settings. Unless it is said below, a deep level stays put while those edges move, so its depth changes by that edge's shift.", "The defect is neutral at every Fermi level, with no level in the gap.", "At a charge of 0, it has 4 Zn at 2.35 Å, where Se had 4 Zn at 2.44 Å.", "These energies put the crystal 6 meV per atom above its competing phases of other formulas, which is within the functional's error, so it is taken as level with them, which narrows the chemical potentials' range or fixes them.", "With the Fermi level at the valence-band top, the formation energy is 1.54 eV at a charge of +2. By these runs that charge is never stable, and in a larger cell the defect may not keep it."]}, "run_times": {"this_property": ["Our DFT code, r²SCAN single point (12 atoms, 36 k-points): 7 s on 4 vCPUs (Intel Xeon 6975P-C).", "Our DFT code, HSE06 single point with band energies (12 atoms, 36 k-points, bands at 1 k-point): 80 s on 16 vCPUs (AMD EPYC).", "Our DFT code, r²SCAN single point with band energies (12 atoms, 100 k-points, bands at 4 k-points): 27 s on 4 vCPUs (AMD EPYC).", "Our DFT code, r²SCAN DFPT Γ-point phonons, permittivity and Born charges with their ground state (12 atoms, 4×4×4 k-mesh, further k-points of its own for the field's response): 79 s on 16 vCPUs (AMD EPYC).", "pydefect, finite-size charge corrections, 14 runs: 2 to 4 s each on 4 vCPUs, summing to 34 s.", "Its runs, timed or not, include those on the perfect crystal, and any on an element, but not those behind its hull of competing phases."]}}